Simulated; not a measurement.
{"material": "amorphous C₆₁H₁₆Si₁₃N₁₀ at 2.224 g/cm³", "nominal_atomic_percent": {"C": 61.0, "H": 16.0, "N": 10.0, "Si": 13.0}, "how_its_cells_were_made": "Learned potentials (NEPs) cooled 6 melts of about 115 atoms (starting temperature 4000 K) at 8.8 K/ps, at the stated density. Of several coolings of each, the amorphous one of lowest energy was annealed by the learned potential PET-MAD. The amorphous ones were 1 from NEP89. VASP, in r²SCAN+rVV10 without spin, then relaxed each glass's atoms at 0 K. Springs hindered gas molecules from forming while it was hot. The density is an input. So fast a quench leaves far more dangling bonds than a real film has, and the composition may really crystallise or unmix.", "cell": "Number 1 of 1. One cell's values scatter about the glass's.", "atoms_in_the_cell": {"C": 70, "H": 18, "N": 12, "Si": 15}, "structure": {"method": "A learned potential's quench, last relaxed in r²SCAN+rVV10 by our DFT code.", "cubic_cell_side_angstrom": 10.264, "positions_angstrom": {"C": [[7.43, 9.7, 2.4], [7.63, 3.02, 0.16], [5.62, 9.59, 4.83], [5.01, 3.64, 1.04], [3.07, 7.47, 0.75], [4.95, 0.65, 1.39], [3.11, 1.32, 8.45], [4.65, 4.67, 8.86], [1.08, 2.79, 7.2], [0.34, 7.3, 1.8], [10.0, 0.76, 7.56], [5.82, 5.59, 5.44], [1.62, 8.6, 6.67], [10.1, 3.53, 7.17], [4.45, 5.79, 5.35], [8.41, 5.11, 6.22], [0.47, 9.81, 1.71], [3.75, 6.78, 9.8], [8.35, 7.61, 7.83], [6.8, 5.93, 4.52], [4.94, 5.08, 7.52], [0.41, 5.55, 5.81], [2.45, 3.4, 7.24], [3.71, 0.66, 9.55], [3.66, 8.87, 0.71], [3.81, 6.31, 2.96], [7.7, 3.64, 8.06], [3.36, 2.68, 8.17], [2.42, 7.43, 6.26], [3.52, 9.52, 9.75], [7.21, 9.19, 10.02], [7.45, 1.65, 10.05], [0.28, 8.79, 6.49], [4.96, 5.57, 2.35], [1.53, 7.2, 2.74], [3.24, 6.86, 7.21], [7.42, 4.69, 7.06], [4.79, 5.0, 0.95], [4.32, 9.58, 1.87], [6.09, 5.06, 6.77], [2.13, 0.59, 7.71], [8.98, 2.91, 7.76], [2.29, 9.45, 7.65], [4.43, 5.57, 9.96], [1.46, 3.98, 4.48], [0.09, 6.38, 4.68], [3.63, 6.26, 4.37], [8.97, 1.57, 8.07], [2.67, 4.59, 6.6], [3.38, 7.4, 8.55], [4.34, 1.39, 0.27], [1.26, 6.86, 4.05], [7.77, 4.01, 9.51], [4.57, 2.75, 0.05], [9.79, 4.78, 6.5], [9.12, 6.24, 4.11], [9.75, 9.63, 7.37], [1.79, 5.1, 5.52], [8.11, 5.77, 4.96], [8.68, 9.04, 8.03], [3.06, 8.79, 8.62], [5.57, 0.87, 5.07], [9.97, 8.54, 1.42], [0.99, 1.38, 7.33], [3.84, 5.56, 6.71], [7.99, 0.99, 8.95], [2.87, 7.0, 2.19], [7.91, 9.78, 8.97], [4.27, 3.33, 9.06], [2.33, 6.53, 4.99]], "H": [[5.59, 1.01, 6.17], [0.65, 5.24, 8.88], [9.98, 8.13, 5.86], [1.53, 9.56, 1.64], [3.55, 9.75, 2.65], [6.89, 2.9, 7.97], [0.69, 8.03, 9.35], [7.63, 7.27, 8.58], [2.79, 4.48, 1.04], [7.89, 7.47, 6.85], [5.11, 1.3, 2.25], [8.03, 5.03, 9.79], [6.52, 9.22, 5.33], [6.87, 2.99, 5.76], [4.76, 9.11, 5.31], [0.48, 4.17, 4.03], [9.23, 6.97, 7.86], [1.27, 3.1, 5.1]], "N": [[0.5, 2.55, 0.09], [7.72, 6.79, 1.7], [3.98, 2.91, 3.6], [0.11, 9.9, 3.25], [6.92, 3.05, 3.18], [8.45, 1.07, 4.8], [1.54, 1.83, 2.63], [9.08, 1.69, 2.15], [0.77, 5.44, 9.87], [2.64, 0.57, 4.83], [9.43, 4.45, 1.83], [2.03, 4.33, 1.69]], "Si": [[3.95, 1.52, 4.57], [6.74, 0.31, 0.87], [6.39, 6.69, 2.84], [2.33, 3.32, 3.01], [9.19, 6.08, 2.27], [5.83, 8.95, 3.06], [0.32, 1.49, 1.34], [1.37, 0.66, 3.8], [0.58, 4.08, 0.72], [5.35, 3.69, 2.82], [8.07, 8.41, 1.17], [8.75, 0.44, 3.3], [7.09, 2.01, 4.7], [1.19, 7.03, 0.05], [8.23, 3.14, 1.95]]}}, "density": {"method": "It's an input.", "g_per_cm3": 2.22}, "pressure": {"method": "The static pressure at that density, in r²SCAN+rVV10 by our DFT code.", "known_error": "It was within 1.5 GPa of VASP's in 19 films. It depends on the quench, and isn't a prediction of a deposited film's stress.", "gpa": 1.8}, "thermal_conductivity": {"method": "Calculated by the harmonic theory of Allen and Feldman, in r²SCAN+rVV10 without spin, by our plane-wave PAW DFT code. That relaxed the cell's atoms again at its volume, to 0.003 eV/Å, and found its force constants by perturbation theory, at 500 eV and the k-point (¼, ¼, ¼). They were interpolated to 4×4×4 wavevectors. The long-ranged forces of the Born charges are left out in this cell, where the filled and empty levels at that k-point, which may be a defect's, lie within 0.5 eV, and the levels there are smeared by 0.05 eV. A mode's diffusivity sums its couplings to the others by the heat flux, and we gave that sum's delta function a Gaussian's standard deviation of 2.2 meV, which is four spacings of the lower half of the modes. The modes have Bose–Einstein statistics, and the structure is frozen at every temperature. Anharmonicity, the long free paths of sound waves, any electrons' heat and a film's interfaces are left out.", "known_error": "It failed its check, and can read far too low. For 17 films of silicon nitride, silicon and carbon at room temperature, it gave a median 0.7 of the measured value, and 0.4 to 1.0 for eight in ten. It told them apart no better than one constant does. Hydrogenated silicon came out at a third of the measured value, and a bulk diamond-like carbon at under a tenth. Three carbon films read 0.8 to 1.5 at room temperature, and 0.4 to 0.9 at 100 K.", "cautions": ["Some of these results are doubtful; see the notes after them."], "at_300_k_w_per_m_k": 1.16, "along_x_y_and_z_at_300_k_w_per_m_k": [1.24, 1.31, 0.931], "by_temperature_w_per_m_k": {"100 K": 0.35, "150 K": 0.592, "200 K": 0.814, "250 K": 1.0, "300 K": 1.16, "400 K": 1.39, "500 K": 1.54, "600 K": 1.65}, "notes_on_the_results": {"cautions": ["In this cell, halving or doubling the Gaussian changes the value at 100 K by 12%."]}}, "notes_on_the_results": {"remarks": ["5 of the 6 melts ended with crystallites or stacked layers, and are left out."]}, "run_times": ["r²SCAN+rVV10 relaxation, perturbation theory and Allen–Feldman sums in our DFT code (115 atoms): 563 s on 16 vCPUs (AMD EPYC)."]}